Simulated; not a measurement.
{"formula": "EuTmCuS3", "space_group": "Cmcm", "property": "electronic permittivity and Born charges", "method": {"name": "HSE06 perturbation theory, with the ions held, on the structure from r²SCAN, in its magnetic order", "program": "our DFT code", "known_error": "In our tests of HSE06 on 15 magnetic insulators, beside four in which it gave no value or didn't finish, the electronic permittivity was typically 6% from the measured one, and no crystal's mean error was much over 10%, except in two compounds of Eu, whose values were 20 and 51% too high, but no tested crystal had 4f in the core."}, "notes": ["The indices and the reflectance, at normal incidence, hold well below the gap and above the vibrations, and the polarisability is by Clausius and Mossotti's relation. A single permittivity is a mean over directions, and the single index and the reflectance follow from the mean electronic permittivity. The principal indices are listed lowest first, and the birefringence is their spread.", "Tensors have x along a and y in the plane of a and b, and a Born tensor is that of the atom at its site's listed position, with a row for each direction of the field. An element's sites are numbered in the structure's order.", "The structure's stability wasn't tested in HSE06.", "The remaining notes are on the crystal's structure and ground state.", "Tm is calculated as trivalent, with its 4f electrons held in the core, so their moment and levels are left out. Its PAW file is pslibrary's, regenerated with an added f projector that was set by agreement with VASP.", "r²SCAN can make the volume of a compound of divalent Eu 5% too small. Tm's empty 4f level may really lie below the conduction band, and narrow the gap.", "r²SCAN puts europium's filled 4f states too high, so the real gap may be much wider than r²SCAN's.", "r²SCAN can choose the wrong magnetic order, or give one to a crystal that really has none."], "caution": "Some of these results are doubtful; see the notes after them.", "values": {"electronic_permittivity": 6.27, "refractive_index": 2.5, "principal_refractive_indices": [2.448, 2.505, 2.561], "birefringence": 0.113, "reflectance_below_the_gap": 0.184, "electronic_polarisability_Å3_per_formula_unit": 18.9, "electronic_permittivity_tensor": [[6.56, 0, 0], [0, 5.99, 0], [0, 0, 6.28]], "born_charges_e": [{"site": "Eu", "mean": 2.78, "tensor": [[2.68, 0, 0], [0, 3.24, 0], [0, 0, 2.42]]}, {"site": "Tm", "mean": 3.78, "tensor": [[4.26, 0, 0], [0, 2.69, 0.17], [0, 0.42, 4.38]]}, {"site": "Cu", "mean": 0.39, "tensor": [[0.44, 0, 0], [0, 0.44, 0], [0, 0, 0.3]]}, {"site": "S1", "mean": -2.28, "tensor": [[-2.02, 0, 0], [0, -1.99, 0], [0, 0, -2.83]]}, {"site": "S2", "mean": -2.33, "tensor": [[-2.68, 0, 0], [0, -2.19, 0.27], [0, 0.46, -2.14]]}]}, "structure": {"cell": {"a": 3.875, "b": 12.784, "c": 10.035}, "sites": [["Eu", "4c", 0, 0.2502, 0.25], ["Tm", "4a", 0, 0, 0], ["Cu", "4c", 0, 0.5265, 0.25], ["S", "4c", 0, 0.9222, 0.25], ["S", "8f", 0, 0.3627, 0.568]], "relaxed_in": "r²SCAN", "starting_structure": "a calculated one from the Materials Project"}, "ground_state": {"method": "r²SCAN", "program": "our DFT code", "energy_above_hull_meV_per_atom": 0, "magnetic_order_without_the_4f_moments_of_Tm": "ferromagnetic", "kind_of_order_is_decided_in_this_method": false}, "notes_on_the_results": {"notes": ["The field's k-mesh was a little too coarse. So HSE06's response is corrected by half of the change that PBEsol+U shows from that mesh to a converged one, since HSE06's electronic permittivity changed by about that share in our tests. Uncorrected, the mean electronic permittivity is 6.20.", "Where the gap without exact exchange is narrow or closed, as it is here, HSE06's electronic permittivity can be far off.", "The remaining notes are on the crystal's structure and ground state.", "The magnetic order is undecided, since the lowest states are too close to rank with confidence."]}, "run_times": {"this_property": ["Our DFT code, HSE06 single point (12 atoms, 48 k-points, spin-polarised): 4.1 min on 16 vCPUs (AMD EPYC).", "Our DFT code, HSE06 DFPT permittivity and Born charges with their ground state (12 atoms, 48 k-points, spin-polarised): 46 min on 32 vCPUs (AMD EPYC).", "Our DFT code, PBEsol+U single point, 2 runs (12 atoms, spin-polarised): 23 s (48 k-points) and 66 s (160 k-points) on 4 vCPUs (AMD EPYC).", "Our DFT code, PBEsol+U single point with band energies (12 atoms, 160 k-points, bands at 66 k-points, spin-polarised): 29 s on 16 vCPUs (AMD EPYC).", "Our DFT code, PBEsol+U single point with band energies (12 atoms, 160 k-points, bands at 8 k-points, spin-polarised): 57 s on 4 vCPUs (AMD EPYC).", "Our DFT code, PBEsol+U DFPT permittivity and Born charges with their ground state (12 atoms, 48 k-points, spin-polarised): 2.0 min on 16 vCPUs (AMD EPYC).", "Our DFT code, PBEsol+U DFPT permittivity and Born charges with their ground state (12 atoms, 96 k-points, 480-point k-mesh for the field's response in a reduced basis, spin-polarised): 5.5 min on 32 vCPUs (AMD EPYC).", "Together these used 29 vCPU-hours."]}}